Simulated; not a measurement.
{"formula": "MgAl2GeN4", "space_group": "I-42m", "property": "electric field gradients and quadrupole couplings", "method": {"name": "r²SCAN", "program": "dft", "known_error": "In our tests on 74 crystals, 83 quadrupole couplings of various elements lay typically 10% from the measured ones, and within 25% four times in five, though small ones can be far off."}, "notes": ["The gradients are for atoms at rest. Vzz is the tensor's principal value of largest size. A coupling is the size of eQVzz/h, for the isotope's tabulated quadrupole moment Q (Stone, IAEA, INDC(NDS)-0833, 2021).", "The remaining notes are on the crystal's structure and ground state.", "The gap in r²SCAN is typically 20 to 30% too narrow, by our tests."], "structure": {"cell": {"a": 4.501, "c": 8.716}, "sites": [["Mg", "2a", 0, 0, 0], ["Al", "4d", 0, 0.5, 0.25], ["Ge", "2b", 0, 0, 0.5], ["N", "8i", 0.2318, 0.2318, 0.3687]], "relaxed_in": "r²SCAN", "starting_structure": "a calculated one from the Alexandria database"}, "values": {"sites": {"Mg": {"Vzz_1e21_V_per_m2": 0.51, "asymmetry": 0.0, "isotope": "25Mg", "quadrupole_coupling_size_MHz": 2.46, "highest_NQR_line_MHz": 0.738}, "Al": {"Vzz_1e21_V_per_m2": 0.81, "asymmetry": 0.0, "Vzz_axis": "along c", "isotope": "27Al", "quadrupole_coupling_size_MHz": 2.87, "highest_NQR_line_MHz": 0.861}, "Ge": {"Vzz_1e21_V_per_m2": -3.1, "asymmetry": 0.0, "isotope": "73Ge", "quadrupole_coupling_size_MHz": 14.7, "highest_NQR_line_MHz": 2.45}, "N": {"Vzz_1e21_V_per_m2": 3.75, "asymmetry": 0.71, "isotope": "14N", "quadrupole_coupling_size_MHz": 1.85, "highest_NQR_line_MHz": 1.72}}}, "ground_state": {"method": "r²SCAN", "program": "dft", "energy_above_hull_meV_per_atom": 38, "magnetic_order": "none"}, "notes_on_the_results": {"notes": ["By Löwdin's projections, Al's p orbital along the axis of Vzz holds 0.47 electrons, and the two across it 0.47 each on average. These counts move charge from anions to cations, so they compare only between sites with like neighbours, and to about 0.03 electron. In our tests an imbalance of under 0.2 electron followed the gradient poorly."]}, "run_times": {"this_property": ["r²SCAN single point with electric field gradients (8 atoms, 432 k-points): 5 s on 4 vCPUs (AMD EPYC).", "r²SCAN single point (8 atoms, 432 k-points): 6 s on 4 vCPUs (Intel Xeon).", "Together these used 44 vCPU-seconds."]}}